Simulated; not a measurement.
{"formula": "K3Sr2NpO6", "space_group": "C2/m", "property": "effective masses", "method": {"name": "r²SCAN without spin–orbit coupling or phonons, as the bare bands' conductivity masses, averaged over each edge's carriers at 300 K", "program": "The DFT code and BoltzTraP2 26.3.1"}, "notes": ["A carrier's mass is the harmonic mean over directions.", "The distance to the next band is the least at one k-point, among the states within 0.1 eV of the edge.", "A density-of-states mass is that of one band with both spins which would hold as many carriers.", "The moments are held in their order, which a real crystal may have lost at 300 K. Another order, even of nearly the same energy, can halve or double a heavy mass.", "Values are capped at 50 mₑ. A heavier mass is only rough, and the interpolation's noise can make it far too light.", "In reality an actinide's 5f bands are much changed by spin–orbit coupling and by correlation, which are left out, so the figures for any edge that is made of them are only a rough guide.", "Coordinates of k are in the reciprocal axes of the conventional cell.", "The remaining notes are on the crystal's structure and ground state.", "A partly filled 5f shell has several states in r²SCAN, and a calculation can end in one that is up to 0.1 eV per atom above the lowest, with another gap and another ranking of the magnetic orders.", "The ground state's moments on neptunium are the spins alone, without the orbital moments that spin–orbit coupling brings. The real moments on neptunium, and their order, may be quite different, or they may vanish.", "r²SCAN puts the filled 5f levels of neptunium too high and the empty ones too low, so the real gap may be much wider than r²SCAN's, as it was by 1.5 to 2 eV in our tests of three dioxides.", "With spin–orbit coupling a gap in r²SCAN is usually too narrow, so it needn't be nearer the real one than the gap without.", "r²SCAN can choose the wrong magnetic order, or give one to a crystal that really has none."], "caution": "Some of these results are doubtful; see the notes after them.", "values": {"electron_mass_mₑ": 15, "electron_masses_by_direction_mₑ": {"along a": 7.5, "along b": 17, "normal to the ab plane": "over 50"}, "electron_density_of_states_mass_mₑ": 8.3, "effective_density_of_conduction_states_at_300_K_per_cm3": 6e+20, "conduction_bottom_at": "zone-boundary point k = (0, 0, 0.5)", "distance_to_the_next_conduction_band_of_its_spin_eV": 0.0, "distance_to_the_conduction_bottom_of_the_other_spin_eV": 0.48, "hole_mass_mₑ": 28, "hole_masses_by_direction_mₑ": {"at 8° from [10−1]": 16, "at 5° from [101]": 25, "along b": "over 50"}, "hole_density_of_states_mass_mₑ": 11, "effective_density_of_valence_states_at_300_K_per_cm3": 9.3e+20, "valence_top_at": "near k = (0.54, 0, −0.45)", "distance_to_the_next_valence_band_of_its_spin_eV": 0.48, "distance_to_the_valence_top_of_the_other_spin_eV": 2.16}, "structure": {"cell": {"a": 6.284, "b": 10.835, "c": 6.516, "beta": 108.7}, "sites": [["K", "2a", 0, 0, 0], ["K", "4g", 0, 0.3332, 0], ["Sr", "4h", 0, 0.1669, 0.5], ["Np", "2d", 0, 0.5, 0.5], ["O", "4i", 0.2736, 0, 0.6906], ["O", "8j", 0.2117, 0.3549, 0.6942]], "relaxed_in": "r²SCAN", "starting_structure": "a calculated one from the Alexandria database"}, "ground_state": {"method": "r²SCAN", "program": "dft", "energy_above_hull_meV_per_atom": 0, "magnetic_order": "ferromagnetic", "kind_of_order_is_decided_in_this_method": false}, "notes_on_the_results": {"notes": ["Electrons, whose edge lies at the zone-boundary point k = (0, 0, 0.5): 7.52 mₑ along a, 16.6 along b and 110 normal to the ab plane, with a harmonic mean of 14.8. Their density-of-states mass, that of one band with both spins which would hold as many carriers as all their valleys do, is 8.30 mₑ. At the edge's own wavevector, the next band of its spin lies 0.06 eV higher. Among the states within 0.1 eV of the edge, that vertical distance falls to zero. The other spin's edge lies about 0.48 eV higher.", "Holes, whose edge lies at a point near k = (0.54, 0, −0.45): 16.3 mₑ at 8° from [10−1], 25.2 at 5° from [101] and 160 along b, with a harmonic mean of 28.0. Their density-of-states mass, that of one band with both spins which would hold as many carriers as all their valleys do, is 11.1 mₑ. At the edge's own wavevector, the next band of its spin lies 0.58 eV lower. Among the states within 0.1 eV of the edge, that vertical distance falls to about 0.48 eV. The other spin's edge lies about 2.16 eV lower.", "The gap of these bands, 1.14 eV, is well under HSE06's, 3.11, so their edges may be other states than the real ones, or have other shapes.", "The remaining notes are on the crystal's structure and ground state.", "The magnetic order is undecided, since the lowest states are too close to rank with confidence."], "on_the_method": {"known_error": "We have no test on magnets or on bands as narrow as its electrons' and holes', whose masses depend strongly on the functional, and whose real carriers often hop as small polarons."}}, "run_times": {"this_property": ["r²SCAN single point with band energies, 5 runs (12 atoms, 192 k-points, spin-polarised): from 29 s (bands at 1 k-point) to 42 s (bands at 320 k-points) on 16 vCPUs (AMD EPYC), summing to 3.1 min.", "BoltzTraP2, band interpolation and Boltzmann transport (12 atoms, 6 bands, 316 irreducible k-points): 6 s on 4 vCPUs (AMD EPYC).", "Together these used 50 vCPU-minutes."]}}